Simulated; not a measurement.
{"formula": "Sc4Sb2AsS", "space_group": "P2/m", "property": "Mössbauer parameters", "of": {"nucleus": "121Sb"}, "method": {"name": "r²SCAN", "program": "dft", "known_error": "In our tests its isomer shifts missed 16 measured ones by 0.5 mm/s on average, and its quadrupole couplings missed 83 measured ones of various elements, three of them Sb's, by 10% in the median."}, "notes": ["The parameters are for atoms at rest. Velocities are for the γ ray of 37.13 keV. The coupling is eQVzz, for the ground level's tabulated quadrupole moment Q of −543 mb (Stone, IAEA, INDC(NDS)-0833, 2021). A site's number counts its element's sites in the structure's order.", "The isomer shift is against InSb, from the density at the nucleus by a straight line that is fitted to the measured shifts of 16 sites. In our tests that line put InSb itself at +0.47 mm/s, and not at zero. How well it ranks similar crystals hasn't been tested.", "Spin–orbit coupling is left out, which can move the gradients at and beside Sb. In our tests it moved some heavy elements' by next to nothing, and Bi's in Bi₂Se₃ by over half."], "caution": "Some of these results are doubtful; see the notes after them.", "values": {"sites": {"Sb1": {"isomer_shift_mm_per_s": 1.34, "quadrupole_coupling_mm_per_s": 0.68, "Vzz_1e21_V_per_m2": -1.56, "asymmetry": 0.18, "Vzz_axis": "at 45° to its shortest bond (to Sc)"}, "Sb2": {"isomer_shift_mm_per_s": 1.37, "quadrupole_coupling_mm_per_s": 0.4, "Vzz_1e21_V_per_m2": -0.91, "asymmetry": 0.3, "Vzz_axis": "at 46° to its shortest bond (to Sc)"}}, "mean_isomer_shift_mm_per_s": 1.36}, "structure": {"cell": {"a": 6.836, "b": 3.951, "c": 6.942, "beta": 109.17}, "sites": [["Sc", "2m", 0.2434, 0, 0.728], ["Sc", "2n", 0.2573, 0.5, 0.2719], ["Sb", "1a", 0, 0, 0], ["Sb", "1e", 0.5, 0.5, 0], ["As", "1f", 0, 0.5, 0.5], ["S", "1g", 0.5, 0, 0.5]], "relaxed_in": "r²SCAN", "starting_structure": "a calculated one from the Alexandria database"}, "ground_state": {"method": "r²SCAN", "program": "dft", "energy_above_hull_meV_per_atom": 44, "magnetic_order": "none"}, "notes_on_the_results": {"notes": ["At Sb2, a coarser mesh of k-points changes the quadrupole coupling by 0.05 mm/s.", "By Löwdin's projections, Sb1's valence shell holds 1.59 s and 4.04 p electrons, of which the p orbital along the axis of Vzz holds 1.37 electrons, and the two across it 1.34 each on average; Sb2's valence shell holds 1.59 s and 4.07 p electrons, of which the p orbital along the axis of Vzz holds 1.38 electrons, and the two across it 1.35 each on average. These counts move charge from anions to cations, so they compare only between sites with like neighbours, and to about 0.03 electron. In our tests an imbalance of under 0.2 electron followed the gradient poorly. In a few test crystals an s electron was worth about −19 mm/s of shift, and a p electron +1."]}, "run_times": {"this_property": ["r²SCAN single point with electric field gradients, 2 runs (8 atoms): 16 s (1,008 k-points) and 29 s (2,304 k-points) on 16 vCPUs (AMD EPYC).", "r²SCAN single point (8 atoms, 490 k-points): 13 s on 16 vCPUs (AMD EPYC).", "Together these used 15 vCPU-minutes."]}}